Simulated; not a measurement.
{"formula": "AlVO4", "space_group": "C2/m", "property": "point defect", "of": {"defect": "interstitial H"}, "method": {"name": "HSE06 supercell at one k-point, with the atoms held where r²SCAN left them after a search in PBEsol, and corrected for its size", "program": "VASP 6.6.1, with our DFT code for the band gap and the permittivities, and pydefect 0.10.1 for the correction"}, "notes": ["Charges from +1 to −1 were calculated, in a supercell of 96 atoms whose images lie 9.6 Å apart. There, at one mean-value k-point, away from Γ, VASP relaxed ten defect structures with PBEsol, and then, with r²SCAN, the best at each charge that the defect held. A relaxation stops, often at its first step in the second functional, once it is predicted to gain under 4 meV more in the first or 8 meV in the second, and that gain is counted. One that runs out of steps may have up to 50 meV left. The size correction (after Kumagai and Oba) uses a static permittivity of 11 to 32 by axis.", "Only its likeliest places were calculated, so a lower one may have been missed. Only the nearest neighbours are listed, so longer bonds may be left out.", "In such a compound of V, HSE06's gap may be too wide as well as too narrow, and the levels' depths err with it.", "The remaining notes are on the crystal's structure and ground state.", "In our tests on thirteen oxides of pentavalent V, the gap in r²SCAN was from 13% narrower than the measured one to 30% wider, and more often wider."], "caution": "Some of these results are doubtful; see the notes after them.", "structure": {"cell": {"a": 11.665, "b": 3.601, "c": 6.372, "beta": 107.87}, "sites": [["Al", "4i", 0.2053, 0, 0.3179], ["V", "4i", 0.1012, 0, 0.7386], ["O", "4i", 0.0515, 0, 0.3465], ["O", "4i", 0.1405, 0, 0.0088], ["O", "4i", 0.2616, 0, 0.6476], ["O", "4i", 0.3667, 0, 0.3027]], "relaxed_in": "r²SCAN", "starting_structure": "a calculated one from the Alexandria database"}, "values": {"host_band_gap_eV": 3.87, "stable_charges": [1, 0], "transition_levels": [{"charges": "+1/0", "above_valence_band_eV": 2.31, "below_conduction_band_eV": 1.56}]}, "ground_state": {"method": "r²SCAN", "program": "our DFT code", "energy_above_hull_meV_per_atom": 11, "magnetic_order": "none"}, "notes_on_the_results": {"notes": ["VASP then ran HSE06 on two of the defect's structures and on the perfect cell, with the atoms held. Those are the states that were stable in r²SCAN or might become so, and the hybrid hasn't tested any other charge. The valence-band top is the perfect cell's highest level, moved by r²SCAN's step from its k-point to the true top, and the gap of 3.9 eV is HSE06's by our DFT code.", "As the Fermi level rises through the gap, the defect's charge goes from +1 to 0. (+1/0) lies 2.31 eV above the valence-band top and 1.56 eV below the conduction-band bottom. No negative state was found to be stable in the gap.", "Counting from the valence-band top, the study from r²SCAN's energies, in the same gap, has (+1/0) at 2.62 eV.", "At a charge of +1, it has 1 O at 0.99 Å. At a charge of 0, with one unpaired electron and 82% of the atoms' spin on one V, it has 1 O at 0.98 Å.", "At a charge of 0, HSE06 leaves a force of 1.0 eV/Å, net of any in the perfect cell, on an atom, so that state might gain up to some tenths of an eV by relaxing.", "The remaining notes are on the crystal's structure and ground state.", "The crystal lies 11 meV per atom above another structure of this formula, one from the Materials Project in space group P-1."], "on_the_method": {"known_error": "This sort of defect wasn't checked systematically, but donors' levels deeper than 0.1 eV were 0.3 eV from measured ones on average, and anion vacancies' 0.5 eV."}}, "run_times": {"this_property": ["Our DFT code, r²SCAN single point (12 atoms, 80 k-points): 7 s on 4 vCPUs (Intel Xeon).", "Our DFT code, HSE06 single point with band energies (12 atoms, 80 k-points, bands at 8 k-points): 76 s on 16 vCPUs (Intel Xeon).", "Our DFT code, r²SCAN single point with band energies (12 atoms, 196 k-points, bands at 4 k-points): 13 s on 4 vCPUs (Intel Xeon).", "Our DFT code, r²SCAN DFPT Γ-point phonons, permittivity and Born charges with their ground state (12 atoms, 120 k-points, further k-points of its own for the field's response): 20 s on 16 vCPUs (AMD EPYC).", "pydefect, finite-size charge corrections, 11 runs: 2 to 3 s each on 4 vCPUs (Intel Xeon), summing to 24 s.", "Its runs, timed or not, include those on the perfect crystal, and the semilocal search for the defect's structures."]}}